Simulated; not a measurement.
{"formula": "Sc2FeSnC", "space_group": "P4/mmm", "property": "optical response and colour of a metal", "method": {"name": "r²SCAN", "program": "dft", "known_error": "In our tests on 21 metals, its reflectance near 633 nm missed the measured one by 4 percentage points in the median, but by 19 to 28 in copper, TiN and AuAl₂, and in an earlier test by 38 in VN."}, "notes": ["The spectrum is that of independent particles, without local fields or spin–orbit coupling. The free electrons' damping isn't calculated, but taken as 0.1 eV. The transitions between bands are smeared by 0.1 eV, and their lifetimes, which would smooth peaks and dips, are left out.", "A reflectance is a flat surface's at normal incidence, and the colour is that of its mirror reflection in daylight. They and ε are means over polarisations. The film is free-standing and has that mean ε, and the sunlight is AM1.5G. The sphere is far smaller than the wavelength, and a value for a range is a mean over photon energy.", "These are the figures of the magnetic order that is given, and can change much with that order. The plasma energy and colour can be far off if the moments are false.", "The lowest plasmon is taken as the first energy at which ε₁ rises through zero with an ε₂ under 2, or under 5 if that zero is sharp. The strongest peak of energy loss can lie far higher. Over 8 eV ε₁ often grazes zero, so the plasmon can be many eV wide, and another zero could have counted. Its energy hasn't been tested against measurement.", "The remaining notes are on the crystal's structure and ground state.", "r²SCAN puts the magnetic metals Cr, Fe and Co too low in energy beside many of their compounds, so one that has been made can seem unstable, most of all where that element is among its competing phases.", "r²SCAN can give a metal moments that are too large, or that the real one lacks, and can choose the wrong order."], "values": {"unscreened_plasma_energy_of_free_electrons_eV": 2.76, "least_unscreened_plasma_energy_over_polarisations_eV": 2.57, "polarisation_of_plasmon_and_onset": "across c", "lowest_plasmon_eV": 15.44, "interband_onset_eV": null, "reflectance_percent": {"450 nm": 44, "550 nm": 44, "633 nm": 44, "650 nm": 45}, "permittivity_at_633_nm": {"ε1": 4.2, "ε2": 14}, "interband_ε2": {"0.5 eV": 46, "0.75 eV": 35, "1 eV": 22, "1.25 eV": 21, "1.5 eV": 19, "2 eV": 14, "3 eV": 14, "5 eV": 7.8}, "colour_CIELAB": {"L*": 72, "a*": -1, "b*": 0, "C*": 1}, "sunlight_absorbed_by_an_opaque_piece_percent": 50, "daylight_through_a_10_nm_film_percent": 30, "width_of_hyperbolic_range_eV": 0.0, "absorption_of_a_small_sphere_in_water_um2_per_um3": {"400 to 700 nm": 14, "700 to 1350 nm": 6.5}, "mean_interband_ε2_from_800_to_2500_nm": 27}, "structure": {"cell": {"a": 4.605, "c": 3.896}, "sites": [["Sc", "2e", 0, 0.5, 0.5], ["Fe", "1a", 0, 0, 0], ["Sn", "1c", 0.5, 0.5, 0], ["C", "1b", 0, 0, 0.5]], "relaxed_in": "r²SCAN", "starting_structure": "a calculated one from the Alexandria database"}, "ground_state": {"method": "r²SCAN", "program": "dft", "energy_above_hull_meV_per_atom": 60, "magnetic_order": "antiferromagnetic"}, "notes_on_the_results": {"notes": ["The free electrons' plasma energy is 2.76 eV (2.8 across c and 2.6 along c). The plasmon is given for light polarised across c, where the crystal conducts best. That polarisation's ε₁ first rises through zero at 0.47 eV, but with an ε₂ of 48 that is too damped to count as a plasmon. The lowest zero that is sharp, or has little loss, is the plasmon at 15.44 eV.", "For light polarised across c, the ε₂ of the transitions between bands is already over 1 at 0.3 eV, the lowest energy that is looked at, so no onset is given. A clear window, in which it stays under 1 just above the plasmon, is looked for only where the plasmon lies under 5 eV.", "At 633 nm, depending on the polarisation, it reflects 46% across c and 39% along c, a contrast of 8 points by the unrounded values.", "The absorption of a small sphere of it in water has no strong, clear peak between 0.5 and 5 eV, but rises to 63 μm² per μm³ by 5 eV. The sphere's plasmon needs ε₁ near −3.5 and a small ε₂.", "From 3.49 eV to 3.94 eV, ε₁ is negative for one polarisation and positive for another, and that is the widest of several such stretches. But to count as hyperbolic it has to be larger in size than ε₂ in both, and no such range is 0.05 eV wide. Within that stretch it comes nearest at 3.60 eV, where ε is 0.55 + 12i across c and −0.35 + 12i along c."]}, "run_times": {"this_property": ["r²SCAN single point with independent-particle optics (10 atoms, 512 k-points, 137 bands, k·p interpolation between the k-points, spin-polarised): 57 s on 16 vCPUs (AMD EPYC)."]}}